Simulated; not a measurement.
{"formula": "Cs2NaRuCl6", "space_group": "P-3m1", "property": "Bader charges", "method": {"name": "r²SCAN+rVV10, with Bader's analysis of the density", "program": "our DFT code", "known_error": "In our tests on over 100 crystals, our DFT code's and VASP's mean charges of an element differed by 0.01 e in the median, and by about 0.3 e at most, in perchlorates, where our DFT code's match a calculation with all the electrons."}, "notes": ["A Bader charge is not an oxidation state: in a salt it's usually smaller, and in an alloy it also counts how the atoms share the space.", "Our own script averages the atoms' charges, and gives any maximum of the density on a bond between two like atoms of a non-metal or metalloid to those atoms.", "The remaining notes are on the crystal's structure and ground state.", "Without a U, the gap in r²SCAN+rVV10 of a compound with moments on an open d shell can be several times too narrow.", "r²SCAN+rVV10 can choose the wrong magnetic order, or give one to a crystal that really has none."], "caution": "The crystal's structure or ground state is in some doubt; see the notes after the results.", "structure": {"cell": {"a": 7.13, "c": 6.328}, "sites": [["Cs", "2d", "1/3", "2/3", 0.2553], ["Na", "1a", 0, 0, 0], ["Ru", "1b", 0, 0, 0.5], ["Cl", "6i", 0.1595, 0.8405, 0.714]], "relaxed_in": "r²SCAN+rVV10", "starting_structure": "a calculated one, made by putting other elements into a structure from the Materials Project or the Crystallography Open Database and relaxing it with the learned potential PET-OMat"}, "values": {"mean_charges_e": {"Cs": 0.88, "Na": 0.87, "Ru": 1.19, "Cl": -0.64}, "mean_basin_volumes_Å3": {"Cs": 37.4, "Na": 8.2, "Ru": 13.5, "Cl": 30.2}}, "ground_state": {"method": "r²SCAN+rVV10", "program": "our DFT code", "energy_above_hull_meV_per_atom": 5, "magnetic_order": "antiferromagnetic", "kind_of_order_is_decided_in_this_method": false}, "notes_on_the_results": {"notes": ["The remaining notes are on the crystal's structure and ground state.", "The magnetic order is undecided, since the lowest states are too close to rank with confidence.", "A distortion to a lower symmetry strains the crystal by up to 0.4% and shifts atoms by up to 0.02 Å, which is averaged out in the structure that is given.", "The ground state leaves out spin–orbit coupling, which is strong on Ru, and can change or remove the moments, and with them the order and any gap."]}, "run_times": {"this_property": ["Our DFT code, r²SCAN+rVV10 single point with Bader charges (20 atoms, 81 k-points, spin-polarised): 88 s on 16 vCPUs (Intel Xeon)."]}}